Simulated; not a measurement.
{"formula": "BaFeH2P3O11", "space_group": "P1", "property": "effective masses", "method": {"name": "r²SCAN+U without spin–orbit coupling or phonons, as the bare bands' conductivity masses, averaged over each edge's carriers at 300 K", "program": "The DFT code and BoltzTraP2 26.3.1"}, "notes": ["A carrier's mass is the harmonic mean over directions.", "The distance to the next band is the least at one k-point, among the states within 0.1 eV of the edge.", "A density-of-states mass is that of one band with both spins which would hold as many carriers.", "The moments are held in their order, which a real crystal may have lost at 300 K. Another order, even of nearly the same energy, can halve or double a heavy mass.", "Values are capped at 50 mₑ. A heavier mass is only rough, and the interpolation's noise can make it far too light.", "These masses can depend strongly on the U, and with the same U two codes differed by a quarter in one of our tests. Real carriers in such a crystal may hop as small polarons, which are left out.", "Coordinates of k are in the reciprocal axes of the conventional cell.", "The remaining notes are on the crystal's structure and ground state.", "In our tests on oxides, the gap in r²SCAN with a U missed measured ones by 0.5 eV on average, and was about as often too wide as too narrow.", "r²SCAN+U can choose the wrong magnetic order, or give one to a crystal that really has none."], "caution": "Some of these results are doubtful; see the notes after them.", "structure": {"cell": {"a": 6.89, "b": 7.667, "c": 8.702, "alpha": 106.69, "beta": 101.46, "gamma": 96.43}, "sites": [["Ba", "1a", 0.0057, 0.0063, -0.0015], ["Ba", "1a", 0.3317, 0.6556, 0.3201], ["Fe", "1a", 0.1644, 0.3294, 0.658], ["Fe", "1a", 0.6706, 0.3324, 0.165], ["H", "1a", 0.0146, 0.8863, 0.4987], ["H", "1a", 0.323, 0.7731, 0.8212], ["H", "1a", 0.6551, 0.8409, 0.6615], ["H", "1a", 0.6663, 0.8251, 0.147], ["P", "1a", 0.376, 0.1834, 0.359], ["P", "1a", 0.4513, 0.0313, 0.7866], ["P", "1a", 0.569, 0.5723, 0.9302], ["P", "1a", 0.7637, 0.0817, 0.3884], ["P", "1a", 0.8847, 0.634, 0.5392], ["P", "1a", 0.9602, 0.4771, 0.9617], ["O", "1a", 0.0016, 0.5008, 0.5979], ["O", "1a", 0.0416, 0.3256, 0.8515], ["O", "1a", 0.0416, 0.7593, 0.484], ["O", "1a", 0.0831, 0.6675, 0.0149], ["O", "1a", 0.2519, 0.9932, 0.3043], ["O", "1a", 0.2937, 0.3343, 0.4693], ["O", "1a", 0.2971, 0.9009, 0.8382], ["O", "1a", 0.3334, 0.1608, 0.725], ["O", "1a", 0.3902, 0.5553, 0.7919], ["O", "1a", 0.4056, 0.2404, 0.2068], ["O", "1a", 0.5195, 0.9013, 0.6428], ["O", "1a", 0.5176, 0.4898, 0.0596], ["O", "1a", 0.5997, 0.1865, 0.4642], ["O", "1a", 0.6273, 0.1275, 0.9349], ["O", "1a", 0.6668, 0.7787, 0.0155], ["O", "1a", 0.6665, 0.8792, 0.305], ["O", "1a", 0.7111, 0.5336, 0.3873], ["O", "1a", 0.7356, 0.474, 0.8558], ["O", "1a", 0.8155, 0.7639, 0.6781], ["O", "1a", 0.8174, 0.1679, 0.2604], ["O", "1a", 0.9306, 0.4216, 0.1143], ["O", "1a", 0.9449, 0.1048, 0.528]], "relaxed_in": "r²SCAN+U (U = 2.5 eV on Fe)", "starting_structure": "a calculated one from the Materials Project"}, "values": {"electron_mass_mₑ": "over 50", "electron_masses_by_direction_mₑ": {"at 8° from a": "over 50", "at 10° from [01−1]": "over 50", "at 17° from [111]": "over 50"}, "electron_density_of_states_mass_mₑ": 22, "effective_density_of_conduction_states_at_300_K_per_cm3": 2.6e+21, "conduction_bottom_at": "zone-boundary point k = (0.5, 0, −0.5)", "distance_to_the_next_conduction_band_of_its_spin_eV": 0.01, "distance_to_the_conduction_bottom_of_the_other_spin_eV": 0.12, "hole_mass_mₑ": 8.5, "hole_masses_by_direction_mₑ": {"at 10° from [10−1]": 4.3, "at 11° from [111]": 12, "at 8° from [1−11]": 29}, "hole_density_of_states_mass_mₑ": 6.1, "effective_density_of_valence_states_at_300_K_per_cm3": 3.8e+20, "valence_top_at": "zone-boundary point k = (0.5, −0.5, 0)", "distance_to_the_next_valence_band_of_its_spin_eV": 0.11, "distance_to_the_valence_top_of_the_other_spin_eV": 0.11}, "ground_state": {"method": "r²SCAN+U", "program": "dft", "energy_above_hull_meV_per_atom": 0, "magnetic_order": "ferrimagnetic"}, "notes_on_the_results": {"notes": ["The conduction band comes within 0.02 eV of its bottom at the zone-boundary point k = (0.5, −0.5, 0) too.", "Electrons, whose edge lies at the zone-boundary point k = (0.5, 0, −0.5): 300 mₑ at 8° from a, 780 at 10° from [01−1] and 1500 at 17° from [111], with a harmonic mean of 570. Their band comes within 0.02 eV of that edge at the zone-boundary point k = (0.5, −0.5, 0), where the gap counts as direct. Their density-of-states mass, that of one band with both spins which would hold as many carriers as all their valleys do, is 22.1 mₑ. At the edge's own wavevector, the next band of its spin lies 0.04 eV higher. Among the states within 0.1 eV of the edge, that vertical distance falls to about 0.01 eV. The other spin's edge lies about 0.12 eV higher.", "The remaining notes are on the crystal's structure and ground state.", "Its opposed Fe moments are equal, as in an antiferromagnet, and it counts as ferrimagnetic only because no symmetry relates their sites."], "on_the_method": {"known_error": "We have no test on magnets or on bands as narrow as its electrons' and holes', whose masses depend strongly on the functional and the U, and whose real carriers often hop as small polarons."}}, "run_times": {"this_property": ["r²SCAN+U single point with band energies, 5 runs (36 atoms, 112 k-points, spin-polarised): from 36 s (bands at 2 k-points) to 8.9 min (bands at 303 k-points) on 16 vCPUs, summing to 18 min.", "BoltzTraP2, band interpolation and Boltzmann transport (36 atoms, 17 bands, 334 irreducible k-points): 5 s on 4 vCPUs (AMD EPYC).", "Together these used 4.7 vCPU-hours."]}}